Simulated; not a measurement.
{"fragment": "SiH3SiH2", "formula": "Si2H5", "covered_by": "Me-amd*, 4 in the cell, or 2.5 a nm²", "abbreviations": {"Me-amd": "N,N'-dimethylacetamidinate, C4H9N2"}, "face": "Rh(111)", "about": "Part of a network of reactions for the thermal atomic layer deposition of Rh on itself. The slab was cut from the crystal at rev-vdW-DF2's lattice (a = 3.811 Å), and is 6.6 Å thick, with its lowest 50% of atoms held. In rev-vdW-DF2's tests of this slab with Cl, CO and an adatom, a finer k-mesh than the energies' moved an energy of adsorption by up to 0.01 eV (0.6%), a wider cell (where the site was the same) by 0.04 eV (2.1%), and more held layers by 0.06 eV (3.0%), where the percentages are of those energies' mean size. The clean slab has no moment in rev-vdW-DF2, but r²SCAN+rVV10 has a magnetic state that is 3 meV an atom lower, which isn't used.", "method": "Plane-wave PAW DFT in our DFT code. rev-vdW-DF2 made the structures and vibrations, from starts that learned potentials proposed, and r²SCAN+rVV10, optB88-vdW and RPBE are single points on those structures. optB88-vdW is close kin to rev-vdW-DF2, so their agreement shows little. RPBE has no dispersion, so it binds large fragments too weakly, to the slab and to each other. A star marks what is adsorbed. Energies are electronic, with no zero-point energy unless they say so. PET-MAD ran with D3 dispersion. The slab is Rh100, with its lowest 50 atoms held, in a cell of 1.57 nm² by 25 Å, with a dipole correction. Its k-mesh is 2×2 shifted for structures and 3×3 for energies, which are extrapolated from a Gaussian smearing of 0.2 eV. Each energy had a search for lower electronic states. rev-vdW-DF2's also tested for a magnet, and the other methods have spin only where it found one. In a bond or a structure the slab's atoms are marked (s) and the layer's (l), and z is from the slab's highest atom under the layer alone. Atoms count as bonded within 1.22 times the sum of their covalent radii plus 0.1 Å, and hollows of different stacking aren't told apart. Wavenumbers are with the slab held still, so by the reduced mass the stretch of a bond to one of its atoms is too low, by up to about half where that atom is much the lighter. The layer is held still too, so the stretch of a heavy atom's bond to one of its light atoms can be several times too low. The layer's copies are spectators, and whatever the equation names is added to them. Every structure has that same count, which stay whole on the slab but are arranged anew, and its energy is taken against the layer alone, as its own search arranged it, which needn't be the lowest way. What is added can squeeze the spectators into the rest of a small cell, which can cost more than on a wide face at this coverage. Only a metal atom that is added, bare or in a complex, may bond to spectators, and not if one of its ligands is their like. Any other bond to one counts as another species, and so as another step. Whether such a layer would form, or last at a process's temperature, isn't tested here.", "the_layer_alone_in_rev-vdW-DF2": {"copies_by_their_bonds": {"N to 1 Rh (×2)": 4}}, "known_errors": ["Against 9 binding energies of H, O and small molecules on Ru, Rh and Ir, derived from measurements, the mean absolute error was 0.33 eV (29% of the mean size) in rev-vdW-DF2, 0.49 (43%) in r²SCAN+rVV10, 0.33 (29%) in optB88-vdW and 0.29 (25%) in RPBE. In rev-vdW-DF2, all of them were too strong. RPBE's error is mostly that of NH₃ and two alkanes, which it binds too weakly or not at all. In rev-vdW-DF2, 7 differences between them of over 0.2 eV (0.61 on average) were 25% off, and 100% had the right sign. So rev-vdW-DF2 missed our pass mark (0.2 eV and 25%, with differences under 50% off and 85% right in sign). Trends between faces are barely tested. No measured case had a halogen, a precursor or a large ligand, or was on Mo or a compound.", "That check is of clean faces. Among spectators only two values were checked, water's binding among O on Ru and CO's barrier to burning among O on Rh (with 0.44 of a layer, against the measured 0.5), and the mean absolute error was 0.18 eV (20% of the mean size) in rev-vdW-DF2, 0.33 (37%) in r²SCAN+rVV10, 0.18 (21%) in optB88-vdW and 0.27 (30%) in RPBE. These are too few for a pass.", "A lower arrangement may exist. A fragment that is no step's reactant has seldom had such a start.", "Of 161 random states and tops on covered faces, a search twice as long from another seed found one lower by over 0.1 eV for 29 (18%), by 1.12 eV at most, and only a higher one for 25. It found one for 1 of the 2 that had none.", "In 14 random cases with no spin in the narrower cells, VASP's r²SCAN+rVV10 gave the saddles' heights over their two ends within 0.008 eV of this program's on average (1.0% of their mean size), and 0.04 eV at worst."], "search": "The learned potential PET-MAD relaxed 56 starts, and then 48 changes to the lowest. Some were set aside, as it broke up (32 starts). Another learned potential relaxed the lowest again. DFT relaxed 2 of the proposed structures.", "reaction": "2 SiH4(g) → SiH3SiH2* + 1.5 H2(g)", "its_energy_eV": {"covered": {"rev-vdW-DF2": -3.94, "r²SCAN+rVV10": -4.67, "optB88-vdW": -3.55, "RPBE": -1.93, "range": "2.74 eV, 78% of their mean size (1.12 eV without RPBE)", "signs": "agree"}}, "in_rev-vdW-DF2": {"bonded": "Si to 3 Rh (×2); H to 1 Rh (×3)", "bonds_to_the_slab_Å": {"Si1–Rh(s)": [2.25, 2.32, 2.33], "H3–Rh(s)": [1.64], "Si4–Rh(s)": [2.28, 2.31, 2.32], "H5–Rh(s)": [1.65], "H7–Rh(s)": [1.63]}, "own_bonds_Å": {"Si1–H2": 1.51, "Si1–H3": 1.81, "Si1–Si4": 2.91, "Si4–H5": 1.77, "Si4–H6": 1.51, "Si4–H7": 1.9}, "bader_charge_e": 1.26, "bader_charges_e": {"Si1": 1.59, "H2": -0.64, "H3": -0.28, "Si4": 1.75, "H5": -0.3, "H6": -0.65, "H7": -0.21}, "work_function_eV": {"the_layer_alone": 3.09, "with_it": 3.11}, "wavenumbers_cm-1": "163 214 242 275 284 339 372 383 415 489 502 531 556 687 827 945 1764 1778 1825 2024 2055", "to_the_nearest_spectators_Å": ["H3–H(l) 2.11", "H5–C(l) 2.48", "H7–N(l) 2.70"], "structure_Å": "Si1 0.00 0.00 1.58; H2 0.07 -0.03 3.09; H3 -1.66 -0.74 1.61; Si4 -1.49 2.50 1.62; H5 -1.70 4.26 1.58; H6 -1.50 2.49 3.12; H7 -3.11 1.51 1.60; Rh(s) -1.54 -0.70 -0.03; Rh(s) 1.27 -0.70 -0.14; Rh(s) -0.07 1.71 0.02; Rh(s) -2.92 1.67 -0.01; Rh(s) -1.49 4.11 -0.05; H(l) -2.73 -1.44 3.29; C(l) -1.44 6.45 2.71; N(l) -5.77 1.61 2.04"}, "notes": ["On the clean face it relaxed to SiHSiH* + 3 H*.", "Some of the clean face's values are from a cell of another width."], "run_times": ["a search for a fragment's layers with the learned potential PET-MAD (220 atoms): 6,507 s on 16 vCPUs (AMD EPYC).", "anneals by molecular dynamics, and relaxations with a learned potential, and not DFT (160 atoms): 91 s on one shared H100.", "relaxations with a learned potential, and not DFT, 2 runs (160 to 167 atoms): 1 to 2 s each on one shared H100.", "rev-vdW-DF2 relaxation of a slab in our DFT code, 6 runs (160 to 167 atoms): 304 to 665 s each on 16 vCPUs (AMD EPYC, Intel Xeon).", "rev-vdW-DF2 single point on a slab in our DFT code, with a search for lower electronic states, 3 runs (160 to 167 atoms): 145 to 1,406 s each on 16 vCPUs (AMD EPYC, Intel Xeon).", "a search for a fragment's poses with the learned potential PET-MAD (107 atoms): 340 s on 16 vCPUs (AMD EPYC).", "a search for a fragment's poses among spectators with the learned potential PET-MAD (167 atoms): 1,068 s on 16 vCPUs (Intel Xeon).", "r²SCAN+rVV10 single point on a slab in our DFT code, with a search for lower electronic states, 2 runs (160 to 167 atoms): 426 to 564 s each on 16 vCPUs (AMD EPYC, Intel Xeon).", "optB88-vdW single point on a slab in our DFT code, with a search for lower electronic states, 2 runs (160 to 167 atoms): 123 to 199 s each on 16 vCPUs (AMD EPYC, Intel Xeon).", "RPBE single point on a slab in our DFT code, with a search for lower electronic states, 2 runs (160 to 167 atoms): 119 to 175 s each on 16 vCPUs (AMD EPYC).", "rev-vdW-DF2 force constants of an adsorbate by finite differences in our DFT code, 2 runs (167 atoms): 658 to 1,683 s each on 16 vCPUs (AMD EPYC, Intel Xeon)."]}